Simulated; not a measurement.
{"formula": "BaAg2Sn2", "space_group": "P4/nmm", "property": "Mössbauer parameters", "of": {"nucleus": "119Sn"}, "method": {"name": "r²SCAN", "program": "dft", "known_error": "In our tests its isomer shifts missed 27 measured ones by 0.12 mm/s on average, and its splittings were typically a quarter off, and too large for tin(II)."}, "notes": ["The parameters are for atoms at rest. Velocities are for the γ ray of 23.87 keV. The splitting has the sign of eQVzz, for the excited level's tabulated quadrupole moment Q of −132 mb (Stone, IAEA, INDC(NDS)-0833, 2021). A site's number counts its element's sites in the structure's order.", "The isomer shift is against CaSnO₃ or SnO₂, from the density at the nucleus by a straight line that is fitted to the measured shifts of 27 sites. How well it ranks similar crystals hasn't been tested.", "Spin–orbit coupling is left out, which can move the gradients at and beside Sn. In our tests it moved some heavy elements' by next to nothing, and Bi's in Bi₂Se₃ by over half."], "structure": {"origin_choice": 2, "cell": {"a": 4.823, "c": 11.547}, "sites": [["Ba", "2c", 0.25, 0.25, 0.2446], ["Ag", "2a", 0.75, 0.25, 0], ["Ag", "2c", 0.25, 0.25, 0.6339], ["Sn", "2b", 0.75, 0.25, 0.5], ["Sn", "2c", 0.25, 0.25, 0.8745]], "relaxed_in": "r²SCAN", "starting_structure": "a calculated one from the Open Quantum Materials Database"}, "values": {"sites": {"Sn1": {"isomer_shift_mm_per_s": 2.27, "quadrupole_splitting_mm_per_s": 1.35, "Vzz_1e21_V_per_m2": -16.3, "asymmetry": 0, "Vzz_axis": "along c"}, "Sn2": {"isomer_shift_mm_per_s": 1.98, "quadrupole_splitting_mm_per_s": -0.29, "Vzz_1e21_V_per_m2": 3.54, "asymmetry": 0, "Vzz_axis": "along c (towards a neighbouring Ag)"}}, "mean_isomer_shift_mm_per_s": 2.13}, "ground_state": {"method": "r²SCAN", "program": "dft", "energy_above_hull_meV_per_atom": 26, "magnetic_order": "none"}, "notes_on_the_results": {"notes": ["At Sn2, a coarser mesh of k-points changes the quadrupole splitting by 0.02 mm/s.", "By Löwdin's projections, Sn1's valence shell holds 1.57 s and 2.83 p electrons, of which the p orbital along the axis of Vzz holds 1.11 electrons, and the two across it 0.86 each on average; Sn2's valence shell holds 1.51 s and 3.15 p electrons, of which the p orbital along the axis of Vzz holds 1.02 electrons, and the two across it 1.06 each on average. These counts move charge from anions to cations, so they compare only between sites with like neighbours, and to about 0.03 electron. In our tests such counts followed large changes of a gradient, but not always those of about 10%. In a few test crystals an s electron was worth about +3.6 mm/s of shift, and a p electron −0.4.", "The remaining notes are on the crystal's structure and ground state.", "The crystal lies 26 meV per atom above another structure of this formula, a measured one (COD 7209364) in space group I4/mmm."]}, "run_times": {"this_property": ["r²SCAN single point with electric field gradients, 2 runs (10 atoms): 11 s (1,440 k-points) and 20 s (726 k-points) on 16 vCPUs.", "r²SCAN single point (10 atoms, 300 k-points): 48 s on 4 vCPUs (Intel Xeon).", "Together these used 11 vCPU-minutes."]}}